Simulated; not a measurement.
{"formula": "CuGa3As2Te2", "space_group": "P-4m2", "property": "point defect", "of": {"defect": "Cr on Cu's site"}, "method": {"name": "HSE06 supercell at one k-point, with the atoms held where r²SCAN+rVV10 left them after a search in PBEsol, and corrected for its size", "program": "VASP 6.6.1, with our DFT code for the band gap and the permittivities, and pydefect 0.10.1 for the correction", "known_error": "Twelve levels of V to Ni in five semiconductors, none an oxide or halide, lay 0.2 eV too near the valence band on average and up to 0.75."}, "notes": ["Where Cr has a partly filled d or f shell, its levels are less sure, since its structures and spins come from semilocal functionals, and a hybrid too can misplace such a shell.", "Only the nearest neighbours are listed, so longer bonds may be left out.", "The remaining notes are on the crystal's structure and ground state.", "r²SCAN+rVV10 puts Cu's and Ag's filled d levels too high, so such a compound's gap is typically 0.6 to 1.1 eV too narrow, and can close.", "With spin–orbit coupling a gap in r²SCAN+rVV10 is usually too narrow, so it needn't be nearer the real one than the gap without."], "caution": "Some of these results are doubtful; see the notes after them.", "values": {"host_band_gap_eV": 0.93, "stable_charges": [0], "transition_levels": []}, "structure": {"cell": {"a": 4.098, "c": 11.733}, "sites": [["Cu", "1a", 0, 0, 0], ["Ga", "1d", 0, 0, 0.5], ["Ga", "2f", 0.5, 0.5, 0.2653], ["As", "2g", 0, 0.5, 0.3822], ["Te", "2g", 0, 0.5, 0.8742]], "relaxed_in": "r²SCAN+rVV10", "starting_structure": "a calculated one, made by putting other elements into a structure from the Materials Project or the Crystallography Open Database and relaxing it with the learned potential PET-OMat"}, "ground_state": {"method": "r²SCAN+rVV10", "program": "our DFT code", "energy_above_hull_meV_per_atom": 16, "magnetic_order": "none"}, "notes_on_the_results": {"notes": ["Charges from +3 to −1 were calculated, in a supercell of 64 atoms whose images lie 11.6 Å apart. There, at one mean-value k-point, away from Γ, VASP relaxed 28 defect structures with PBEsol, and then, with r²SCAN+rVV10, the best at each charge that the defect held. A relaxation stops, often at its first step in the second functional, once it is predicted to gain under 4 meV more in the first or 8 meV in the second, and that gain is counted. One that runs out of steps may have up to 50 meV left. The size correction (after Kumagai and Oba) uses a static permittivity of 12.3 to 12.5 by axis, from our DFT code's perturbation theory with r²SCAN. That functional gives this crystal a direct gap of only 0.42 eV, so the permittivity is a rough one, from a coarse k-mesh that avoids the points of high symmetry.", "VASP then ran HSE06 on three of the defect's structures and on the perfect cell, with the atoms held. Those are the states that were stable in r²SCAN or might become so, with any other spin that lay lowest in PBEsol but that neither of the two could hold, and the hybrid hasn't tested any other charge. The valence-band top is the perfect cell's highest level, moved by r²SCAN's step from its k-point to the true top, and the gap of 0.9 eV is HSE06's by our DFT code. These values leave out spin–orbit coupling, which narrows the ground state's gap by 0.12 eV.", "The defect is neutral at every Fermi level, with no level found in the gap. No positive state was found to be stable in the gap. No negative state was found to be stable in the gap.", "Counting from the valence-band top, the study from r²SCAN+rVV10's energies, in the same gap, has no level in the gap.", "At a charge of 0, with five unpaired electrons and 92% of the atoms' spin on one Cr, it has 4 Te at 2.64 Å, where Cu had 4 Te at 2.53 Å.", "In HSE06 some of the charge is in a band at a charge of +3 and −1, so those are left out."]}, "run_times": {"this_property": ["Our DFT code, r²SCAN single point, 2 runs (8 atoms): 11 s (50 k-points) and 14 s (196 k-points) on 4 vCPUs (AMD EPYC).", "Our DFT code, r²SCAN single point with band energies, 3 runs (8 atoms): from 11 s (147 k-points, bands at 4 k-points) to 30 s (128 k-points, bands at 85 k-points) on 4 vCPUs (AMD EPYC), summing to 54 s.", "Our DFT code, HSE06 single point with band energies (8 atoms, 147 k-points, bands at 3 k-points): 2.0 min on 16 vCPUs (AMD EPYC).", "Our DFT code, HSE06 single point (8 atoms, 147 k-points): 60 s on 16 vCPUs (AMD EPYC).", "Our DFT code, r²SCAN DFPT permittivity and Born charges with their ground state (8 atoms, 50 k-points): 6.3 min on 4 vCPUs (AMD EPYC).", "Our DFT code, r²SCAN DFPT Γ-point phonons with their ground state (8 atoms, 50 k-points): 22 min on 4 vCPUs (AMD EPYC).", "pydefect, finite-size charge corrections, 31 runs: 2 to 3 s each on 4 vCPUs, summing to 66 s.", "Its runs, timed or not, include those on the perfect crystal, and the semilocal search for the defect's structures."]}}